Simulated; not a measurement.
{"property": "hyperfine couplings of a paramagnetic defect, as ESR and ENDOR would see them", "host": "β-Ga₂O₃", "formula": "Ga2O3", "defect": "F on a site of O next to Mg on a site of Ga", "symbol": "F_O–Mg_Ga", "charge": 1, "spin_S": "1/2", "lies_on": "site 1 of O's 3 kinds (3 Ga at a mean 1.91 Å in the crystal) and site 2 of Ga's 2 kinds (6 O at a mean 2.00 Å in the crystal)", "method": "Every coupling is calculated by DFT, and not measured, in the plane-wave PAW program VASP 6.6.1 (a patched build), with the tensors as in Szász, Hornos, Marsman and Gali (Phys. Rev. B 88, 075202). Each is under its method's name: the screened hybrid HSE06; DD-PBE0, an unscreened hybrid with a share of 1/ε∞ = 0.265 of exact exchange (with ε∞ from r²SCAN in our DFT code); the meta-GGA r²SCAN; or the GGA PBEsol. With less exact exchange a trapped carrier tends to spread further. The cell has 170 sites, on r²SCAN's lattice from our DFT code, with the Γ point alone, a cutoff of 405 eV and the PAW files F, Ga_d_GW, Mg_pv and O. The starting structure and the spin came from an earlier search over sites, shapes and spins, in r²SCAN and HSE06 in our DFT code. HSE06 relaxed it at that spin, aiming at forces under 0.05 eV/Å. Each method was then made self-consistent at that one structure and spin, from HSE06's orbitals. The contact term includes VASP's perturbative term for the core's polarisation at F and O, which VASP finds with a GGA's potential in every method. It leaves out the frozen core's polarisation at Ga and Mg. The calculation is scalar-relativistic, with no spin–orbit coupling, and so has no g shift and no orbital term. It has no vibrations either. Nuclear spins, moments and abundances are from EasySpin's table, after Stone (IAEA INDC(NDS)-0658 and 0650).", "lab_check": "For nuclei other than transition-metal guests' own, the method passed its check against 73 measured couplings of 45 centres: HSE06's median error in a coupling's size was 7%, with 65 within 30%. DD-PBE0's was 7%, r²SCAN's 10% and PBEsol's 19%. HSE06's median error in 16 measured quadrupole couplings' sizes was 8%, and 58 of 71 centres had the point group of their source's model. Signs weren't checked, and many of the measured values were read from abstracts or from others' tables. Another 8 measured centres have no finished calculation.", "known_error": "In tests in HSE06 on a few centres, the largest coupling of the atom with the most spin changed by up to 7% in a cell twice as large (5 centres, in SiC, AlN, Si₃N₄ and HfO₂), by up to 3% with a higher cutoff and finer grids (9 centres), and by under 1% when relaxed further (10). In the first two of those tests, weaker couplings changed by up to 11% and 6%. All of those were at the Γ point. For five more centres in smaller cells of InGaZnO₄, In₂O₃ and ZnO, three of them at a mean-value point, the higher cutoff and finer grids changed none by over 4%. In narrower gaps the spin reaches further, and the errors are larger: for Se⁺ in Si, in PBEsol, 512 sites on a mesh changed the nearest Si's coupling by about 20%, and a weaker one by over a factor of two. Each PAW file was tested on a few small radicals or free ions, against all-electron X2C in PySCF in the same functional, with the coupling's operator by our own code. Each isotope below has VASP's error in a for the worst test with s-like spin, and for the worst with pure p or d spin, whose a comes from polarisation alone, where there was such a test. Those errors are percentages of the all-electron HSE06 value, and a positive one lies on the side away from zero. With p or d spin, much of r²SCAN's and PBEsol's difference from HSE06 in a is this error in the core's treatment, so b and the atoms' spins compare the functionals more fairly. The field gradients weren't tested in that way. Quadrupole couplings of B, Zn, Ga, Ge and In may be somewhat off. Searching 61 defects again, with three times the random moves, found a lower state at 7 of their 183 stable charges (4%).", "definitions": "Couplings are for H = S·A·I, with the state's whole spin S, and include the sign of the isotope's magnetic moment. The isotropic part a is the contact term. The axial part b is half of the dipolar principal value of largest size, so an axial tensor has a + 2b along its axis and a − b across it. At g = 2, 28.0 MHz splits a line by 1 mT. Vzz is the electric field gradient's principal value of largest size, and η is |Vxx − Vyy|/|Vzz|. In the methods other than HSE06, b and Vzz are from the principal values whose axes lie nearest to HSE06's. An atom's spin is the net spin, in electrons, of all the space that is nearer to it than to any other atom, so a vacancy's is shared among its neighbours. The parts by angular momentum are those within its PAW sphere, which misses much of a diffuse orbital and can take in some of a neighbour's. Places are in Å from the defect's middle. They and the axes are in the Cartesian frame of the primitive cell below. A small v is a vacancy.", "structure_in_HSE06": {"in_words": "One F lies on a 3-fold site of O, with 2 Ga at 1.90 to 2.21 Å and 1 Mg at 2.11 Å. One Mg lies on a 6-fold site of Ga, with 5 O at 1.96 to 2.13 Å and 1 F at 2.11 Å. Those two atoms are 2.11 Å apart.", "atoms_as_element_x_y_z_spin": ["F 0.19 0.76 -0.71 0.00", "Mg -0.19 -0.76 0.71 0.00", "Ga -0.32 0.75 -2.54 0.00", "O -2.08 -0.78 0.17 0.03", "O 1.76 -0.77 1.25 0.01", "O -0.32 0.85 1.97 0.00", "O -0.32 -2.37 1.99 0.00", "O 0.14 -2.34 -0.68 0.88", "Ga -0.21 2.39 0.73 0.00"]}, "spin_on_all_atoms_by_element": {"HSE06": {"F": 0.0, "Ga": -0.01, "Mg": 0.0, "O": 1.02}, "DD-PBE0": {"F": 0.0, "Ga": -0.01, "Mg": 0.0, "O": 1.02}, "r²SCAN": {"F": 0.0, "Ga": -0.02, "Mg": 0.0, "O": 1.02}, "PBEsol": {"F": 0.0, "Ga": -0.01, "Mg": 0.0, "O": 1.02}}, "isotopes": {"¹⁹F": {"I": "1/2", "γ/2π_MHz/T": 40.078, "natural_abundance_percent": 100.0, "tests_on_radicals": {"with s-like spin": {"all_electron_a_in_HSE06_MHz": 999, "VASP's_error_percent": {"HSE06": -1, "r²SCAN": 7, "PBEsol": 0}}, "with pure p spin": {"all_electron_a_in_HSE06_MHz": 153, "VASP's_error_percent": {"HSE06": 32, "r²SCAN": 205, "PBEsol": 59}}, "VASP's_error_in_b_in_HSE06_percent": 1}}, "²⁵Mg": {"I": "5/2", "γ/2π_MHz/T": -2.608, "Q_barn": 0.199, "natural_abundance_percent": 10.0, "tests_on_radicals": {"with s-like spin": {"all_electron_a_in_HSE06_MHz": -177, "VASP's_error_percent": {"HSE06": 0, "r²SCAN": -6, "PBEsol": 0}}, "VASP's_error_in_b_in_HSE06_percent": 1}}, "¹⁷O": {"I": "5/2", "γ/2π_MHz/T": -5.774, "Q_barn": -0.0256, "natural_abundance_percent": 0.038, "tests_on_radicals": {"with s-like spin": {"all_electron_a_in_HSE06_MHz": -275, "VASP's_error_percent": {"HSE06": 3, "r²SCAN": 15, "PBEsol": 6}}, "with pure p spin": {"all_electron_a_in_HSE06_MHz": -58.8, "VASP's_error_percent": {"HSE06": 5, "r²SCAN": 69, "PBEsol": 19}}, "VASP's_error_in_b_in_HSE06_percent": 2}}, "⁶⁹Ga": {"I": "3/2", "γ/2π_MHz/T": 10.248, "Q_barn": 0.171, "natural_abundance_percent": 60.108, "tests_on_radicals": {"with s-like spin": {"all_electron_a_in_HSE06_MHz": 1783, "VASP's_error_percent": {"HSE06": -1, "r²SCAN": -3, "PBEsol": 0}}, "with pure p spin": {"all_electron_a_in_HSE06_MHz": -310, "VASP's_error_percent": {"HSE06": 22, "r²SCAN": 31, "PBEsol": 5}}, "VASP's_error_in_b_in_HSE06_percent": -2}}}, "about_the_shells": "No symmetry was imposed on the runs. The approximate point group has those of the crystal's operations that keep the nearby atoms within 0.07 Å (0.2 Å in a flexible network, if its bonds match), and the main spins and their couplings within 15%, in HSE06 or on a mesh if one was run. Spins and tensors are averaged over it, since the supercell and its k-point often have less symmetry than the defect. Where they split like nuclei by more than that, the group found is too low. A shell is the nuclei of one element that lie about as far from the defect's middle and whose principal values match within about 5% of the largest, by symmetry or by chance. Its values are their mean, and its place, neighbours and axis are those of one of them. Only the defect's own atoms, those with the most spin and the most strongly coupled are given, and none that lies nearly as close to the defect's image in the next cell. The values are for one frozen structure, whose spin can be gathered on fewer atoms than ESR finds. A real centre that hops or tunnels between like distortions shows their average, and one on another of the host's sites may differ.", "approximate_point_group": "C1", "shells": [{"nucleus": "¹⁹F", "count": 1, "role": "the defect's own", "place_Å": "0.19 0.76 -0.71", "from_the_nearest_atom_with_the_most_spin_Å": 3.1, "neighbours": "1 Ga at 1.90 Å and 1 Mg at 2.11 Å", "spin_on_each_atom": {"HSE06": -0.001, "DD-PBE0": -0.001, "r²SCAN": -0.001, "PBEsol": 0.0}, "isotropic_a_MHz": {"HSE06": -3.33, "DD-PBE0": -3.21, "r²SCAN": -4.13, "PBEsol": -3.43}, "core's_part_of_a_in_HSE06_MHz": 0.47, "axial_b_MHz": {"HSE06": 1.57, "DD-PBE0": 1.6, "r²SCAN": 0.98, "PBEsol": 0.28}, "principal_values_in_HSE06_MHz": [-4.95, -4.85, -0.18], "axis_of_b_in_HSE06": "0.04 1.00 -0.02"}, {"nucleus": "²⁵Mg", "count": 1, "role": "the defect's own", "place_Å": "-0.19 -0.76 0.71", "from_the_nearest_atom_with_the_most_spin_Å": 2.13, "neighbours": "5 O at 1.96 to 2.13 Å and 1 F at 2.11 Å", "spin_on_each_atom": {"HSE06": -0.004, "DD-PBE0": -0.004, "r²SCAN": -0.004, "PBEsol": -0.003}, "spin_in_its_sphere_in_HSE06": {"s": -0.001, "p": -0.001}, "isotropic_a_MHz": {"HSE06": 2.2, "DD-PBE0": 2.17, "r²SCAN": 2.18, "PBEsol": 1.93}, "axial_b_MHz": {"HSE06": -0.29, "DD-PBE0": -0.3, "r²SCAN": -0.2, "PBEsol": -0.15}, "principal_values_in_HSE06_MHz": [2.5, 2.49, 1.61], "axis_of_b_in_HSE06": "-0.15 0.78 0.60", "quadrupole_coupling_eQVzz/h_MHz": {"HSE06": -10.8, "DD-PBE0": -10.8, "r²SCAN": -10.3, "PBEsol": -8.84}, "η_in_HSE06": 0.68}, {"nucleus": "¹⁷O", "count": 1, "role": "the one with the most spin in HSE06", "place_Å": "0.14 -2.34 -0.68", "neighbours": "2 Ga at 1.92 to 2.11 Å and 1 Mg at 2.13 Å", "spin_on_each_atom": {"HSE06": 0.875, "DD-PBE0": 0.887, "r²SCAN": 0.735, "PBEsol": 0.536}, "spin_in_its_sphere_in_HSE06": {"s": 0.013, "p": 0.696}, "isotropic_a_MHz": {"HSE06": -52.9, "DD-PBE0": -54.2, "r²SCAN": -91.2, "PBEsol": -22.1}, "core's_part_of_a_in_HSE06_MHz": 110, "axial_b_MHz": {"HSE06": -129, "DD-PBE0": -131, "r²SCAN": -110, "PBEsol": -78.2}, "principal_values_in_HSE06_MHz": [-311, 77.5, 75.3], "axis_of_b_in_HSE06": "1.00 -0.03 -0.07", "quadrupole_coupling_eQVzz/h_MHz": {"HSE06": -14.0, "DD-PBE0": -14.2, "r²SCAN": -11.0, "PBEsol": -6.41}, "η_in_HSE06": 0.4}, {"nucleus": "⁶⁹Ga", "count": 1, "place_Å": "-0.31 -2.31 -2.54", "from_the_nearest_atom_with_the_most_spin_Å": 1.92, "neighbours": "4 O at 1.80 to 1.92 Å", "spin_on_each_atom": {"HSE06": -0.005, "DD-PBE0": -0.005, "r²SCAN": -0.006, "PBEsol": -0.003}, "spin_in_its_sphere_in_HSE06": {"s": -0.005, "p": -0.009, "d": 0.005}, "isotropic_a_MHz": {"HSE06": -76.3, "DD-PBE0": -75.7, "r²SCAN": -76.7, "PBEsol": -59.1}, "axial_b_MHz": {"HSE06": 2.21, "DD-PBE0": 2.25, "r²SCAN": 2.0, "PBEsol": 1.94}, "principal_values_in_HSE06_MHz": [-80.0, -76.9, -71.8], "axis_of_b_in_HSE06": "-0.60 0.05 0.80", "quadrupole_coupling_eQVzz/h_MHz": {"HSE06": 33.7, "DD-PBE0": 34.1, "r²SCAN": 29.3, "PBEsol": 25.2}, "η_in_HSE06": 0.24}, {"nucleus": "⁶⁹Ga", "count": 1, "place_Å": "-0.18 -3.90 0.69", "from_the_nearest_atom_with_the_most_spin_Å": 2.11, "neighbours": "6 O at 1.93 to 2.11 Å", "spin_on_each_atom": {"HSE06": -0.006, "DD-PBE0": -0.006, "r²SCAN": -0.006, "PBEsol": -0.005}, "spin_in_its_sphere_in_HSE06": {"s": -0.002, "p": -0.005, "d": -0.001}, "isotropic_a_MHz": {"HSE06": -38.6, "DD-PBE0": -38.0, "r²SCAN": -40.2, "PBEsol": -39.8}, "axial_b_MHz": {"HSE06": -0.36, "DD-PBE0": -0.35, "r²SCAN": -0.64, "PBEsol": -0.45}, "principal_values_in_HSE06_MHz": [-39.3, -38.6, -37.9], "quadrupole_coupling_eQVzz/h_MHz": {"HSE06": 20.3, "DD-PBE0": 20.6, "r²SCAN": 17.6, "PBEsol": 14.5}, "η_in_HSE06": 0.16}, {"nucleus": "¹⁷O", "count": 1, "place_Å": "-2.08 -0.78 0.17", "from_the_nearest_atom_with_the_most_spin_Å": 2.84, "neighbours": "2 Ga at 1.82 Å and 1 Mg at 1.96 Å", "spin_on_each_atom": {"HSE06": 0.03, "DD-PBE0": 0.028, "r²SCAN": 0.06, "PBEsol": 0.087}, "spin_in_its_sphere_in_HSE06": {"s": 0.001, "p": 0.028}, "isotropic_a_MHz": {"HSE06": -5.96, "DD-PBE0": -6.05, "r²SCAN": -9.26, "PBEsol": -5.41}, "core's_part_of_a_in_HSE06_MHz": 4.47, "axial_b_MHz": {"HSE06": -5.64, "DD-PBE0": -5.26, "r²SCAN": -10.1, "PBEsol": -13.5}, "principal_values_in_HSE06_MHz": [-17.2, -0.39, -0.24], "axis_of_b_in_HSE06": "0.68 -0.43 -0.59", "quadrupole_coupling_eQVzz/h_MHz": {"HSE06": 5.55, "DD-PBE0": 5.57, "r²SCAN": 4.94, "PBEsol": 4.38}, "η_in_HSE06": 0.54}, {"nucleus": "¹⁷O", "count": 1, "place_Å": "-2.05 -3.79 0.21", "from_the_nearest_atom_with_the_most_spin_Å": 2.77, "neighbours": "3 Ga at 1.85 to 1.93 Å", "spin_on_each_atom": {"HSE06": 0.029, "DD-PBE0": 0.027, "r²SCAN": 0.045, "PBEsol": 0.06}, "spin_in_its_sphere_in_HSE06": {"s": 0.001, "p": 0.026}, "isotropic_a_MHz": {"HSE06": -4.35, "DD-PBE0": -4.52, "r²SCAN": -5.89, "PBEsol": -3.26}, "core's_part_of_a_in_HSE06_MHz": 4.32, "axial_b_MHz": {"HSE06": -5.52, "DD-PBE0": -5.25, "r²SCAN": -8.0, "PBEsol": -9.69}, "principal_values_in_HSE06_MHz": [-15.4, 1.24, 1.09], "axis_of_b_in_HSE06": "0.71 0.43 -0.57", "quadrupole_coupling_eQVzz/h_MHz": {"HSE06": 6.68, "DD-PBE0": 6.68, "r²SCAN": 6.2, "PBEsol": 5.84}, "η_in_HSE06": 0.13}, {"nucleus": "¹⁷O", "count": 1, "place_Å": "2.57 -3.78 -1.81", "from_the_nearest_atom_with_the_most_spin_Å": 3.04, "neighbours": "3 Ga at 1.84 to 1.97 Å", "spin_on_each_atom": {"HSE06": 0.021, "DD-PBE0": 0.019, "r²SCAN": 0.041, "PBEsol": 0.057}, "spin_in_its_sphere_in_HSE06": {"s": 0.001, "p": 0.019}, "isotropic_a_MHz": {"HSE06": -3.91, "DD-PBE0": -3.86, "r²SCAN": -6.83, "PBEsol": -4.43}, "core's_part_of_a_in_HSE06_MHz": 3.18, "axial_b_MHz": {"HSE06": -4.04, "DD-PBE0": -3.76, "r²SCAN": -7.1, "PBEsol": -8.94}, "principal_values_in_HSE06_MHz": [-12.0, 0.18, 0.07], "axis_of_b_in_HSE06": "0.88 -0.37 -0.30", "quadrupole_coupling_eQVzz/h_MHz": {"HSE06": 4.67, "DD-PBE0": 4.69, "r²SCAN": 4.16, "PBEsol": 3.95}, "η_in_HSE06": 0.45}], "agreement_between_methods": {"about": "Each is against HSE06. The overlap is 1 − Σ|s − s′|/Σ(|s| + |s′|) over all atoms, and is 1 where their spins are the same. The counts and the mean are over the shells above that have a principal value of 5 MHz or more in HSE06, and the mean is of the changes' sizes, in the principal value whose axis lies nearest to that of HSE06's largest. DD-PBE0 has nearly HSE06's share of exact exchange in this host, so their agreement is little test.", "DD-PBE0": {"overlap_of_the_atoms'_spins": 0.99, "shells_with_the_same_sign_of_a": "6 of 6", "same_strongest_shell": true, "mean_change_in_the_largest_principal_value_percent": 2}, "r²SCAN": {"overlap_of_the_atoms'_spins": 0.86, "shells_with_the_same_sign_of_a": "6 of 6", "same_strongest_shell": true, "mean_change_in_the_largest_principal_value_percent": 32}, "PBEsol": {"overlap_of_the_atoms'_spins": 0.67, "shells_with_the_same_sign_of_a": "6 of 6", "same_strongest_shell": true, "mean_change_in_the_largest_principal_value_percent": 48}}, "host_crystal": {"space_group": "C2/m", "primitive_cell_Å": ["0.0000 3.0398 0.0000", "-1.3888 0.0000 5.6410", "6.1283 -1.5199 0.0022"], "supercell_matrix": [[-2, -2, -1], [-4, 1, 0], [1, -1, -2]], "nearest_image_Å": 12.6}, "run_times": ["a rough start in PBEsol or PBEsol+U, an HSE06 relaxation, and the couplings in HSE06 and then in the three other methods, in VASP (170 atoms): 6,087 s on 32 vCPUs (AMD EPYC)."]}